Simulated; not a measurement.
{"formula": "Sr4Nb2O9", "space_group": "P6_3/m", "property": "point defect", "of": {"defect": "Nb on Sr's site", "site": ["Sr", "2b", 0, 0, 0]}, "method": {"name": "HSE06 supercell at one k-point, with the atoms held where r²SCAN left them after a search in PBEsol, and corrected for its size", "program": "VASP 6.6.1, with our DFT code for the band gap and the permittivities, and pydefect 0.10.1 for the correction", "known_error": "This sort of defect wasn't checked systematically, but donors' levels deeper than 0.1 eV were 0.3 eV from measured ones on average, and anion vacancies' 0.5 eV."}, "notes": ["Where Nb has a partly filled d or f shell, its levels are less sure, since its structures and spins are r²SCAN's, and a hybrid too can misplace such a shell.", "Each charge's spin was chosen in PBEsol, at a k-point that splits degenerate levels, so a higher one may be the true one. Places off the site weren't searched at a charge of +3, and so small an ion may lie lower at one. Only the nearest neighbours are listed, so longer bonds may be left out.", "In such a compound of Nb, HSE06's gap may be too wide as well as too narrow, and the levels' depths err with it.", "The remaining notes are on the crystal's structure and ground state.", "In a wide-gap oxide of Ti, V, Nb, Ta, Mo or W, the gap in r²SCAN is typically 0 to 15% below the measured edge of absorption, by our tests."], "caution": "Some of these results are doubtful; see the notes after them.", "structure": {"cell": {"a": 5.883, "c": 15.692}, "sites": [["Sr", "2a", 0, 0, 0.25], ["Sr", "2b", 0, 0, 0], ["Sr", "4f", "1/3", "2/3", 0.1389], ["Nb", "4f", "1/3", "2/3", 0.6542], ["O", "6h", 0.448, 0.0374, 0.25], ["O", "12i", 0.0826, 0.3501, 0.6032]], "relaxed_in": "r²SCAN", "starting_structure": "a calculated one from the Materials Project"}, "values": {"host_band_gap_eV": 5.42, "stable_charges": null, "transition_levels": [{"charges": "+3/+2", "above_valence_band_eV": 3.27, "below_conduction_band_eV": 2.14}, {"charges": "+2/+1", "above_valence_band_eV": 3.66, "below_conduction_band_eV": 1.76}, {"charges": "+1/0", "above_valence_band_eV": 4.19, "below_conduction_band_eV": 1.22}, {"charges": "0/-2", "above_valence_band_eV": null, "below_conduction_band_eV": null}, {"charges": "-2/-3", "above_valence_band_eV": null, "below_conduction_band_eV": null}]}, "ground_state": {"method": "r²SCAN", "program": "our DFT code", "energy_above_hull_meV_per_atom": 0, "magnetic_order": "none"}, "notes_on_the_results": {"notes": ["Charges from +3 to −3 were calculated, in a supercell of 90 atoms whose images lie 10.2 Å apart. There, at one mean-value k-point, away from Γ, VASP relaxed 28 defect structures with PBEsol, and then, with r²SCAN, the best at each charge that the defect held. A relaxation stops, often at its first step in the second functional, once it is predicted to gain under 4 meV more in the first or 8 meV in the second, and that gain is counted. One that runs out of steps may have up to 50 meV left. The size correction (after Kumagai and Oba) uses a static permittivity of 16.5 to 19.6 by axis. Of three sites it is on the one that is lowest at a charge of +3, by 0.31 and 1.99 eV in PBEsol. Its other charges were started only there, and on another site its levels may differ. Of the five sites that Sr has, only three were calculated.", "VASP then ran HSE06 on seven of the defect's structures and on the perfect cell, with the atoms held. Those are the states that were stable in r²SCAN or might become so, and the hybrid hasn't tested any other charge. The valence-band top is the perfect cell's highest level, moved by r²SCAN's step from its k-point to the true top, and the gap of 5.4 eV is HSE06's by our DFT code.", "The study in r²SCAN has these doubts. At a charge of −2, but for the move of the conduction-band bottom to HSE06's, electrons are bound hardly more deeply than in the perfect crystal, if at all, and may lie on the host. So that charge isn't counted. The closed shell at a charge of −1 came out unstable beside a stable open one, from whose structure it wasn't started. So a lower form or spin of it may have been missed, and its energy and levels aren't settled. Whether a charge more negative than −1 is stable isn't known, since that turns on an energy that this method can't give. The hybrid ran only on its structures, so a level beside a charge of −1 and −2 isn't settled here either.", "As the Fermi level rises through the gap, the defect's charge seems to go from +3 to +2, then +1, then 0, then −2, then −3. (+3/+2) lies 3.27 eV above the valence-band top and 2.14 eV below the conduction-band bottom. (+2/+1) lies 3.66 eV above the valence-band top and 1.76 eV below the conduction-band bottom. (+1/0) lies 4.19 eV above the valence-band top and 1.22 eV below the conduction-band bottom. (0/−2) isn't settled, and came out 4.69 eV above the valence-band top and 0.73 eV below the conduction-band bottom. It takes more than one electron at once (negative U), and there the charge −1 lies 0.70 eV higher. (−2/−3) isn't settled, and came out 5.02 eV above the valence-band top and 0.40 eV below the conduction-band bottom.", "Counting from the valence-band top, the study from r²SCAN's energies, in the same gap, has (+3/+2) at 3.40 eV; (+2/+1) at 3.68 eV; (+1/0) at 4.00 eV; (0/−2) at 4.58 eV; (−2/−3) at 5.00 eV. Not all of that study's levels are settled.", "At a charge of +3, it has 6 O at 2.04 to 2.07 Å, where Sr had 6 O at 2.47 Å. At a charge of +2, with one unpaired electron and 82% of the atoms' spin on one Nb, it has 6 O at 2.05 to 2.13 Å, where Sr had 6 O at 2.47 Å. At a charge of +1, with two unpaired electrons and 78% of the atoms' spin on one Nb, it has 6 O at 2.17 Å, where Sr had 6 O at 2.47 Å. At a charge of 0, with three unpaired electrons and 66% of the atoms' spin on one Nb, it has 6 O at 2.21 Å, where Sr had 6 O at 2.47 Å. At a charge of −2, with one unpaired electron and 45% of the atoms' spin on one Nb, it has 6 O at 2.18 to 2.23 Å, where Sr had 6 O at 2.47 Å.", "At a charge of −3, HSE06 leaves a force of 1.1 eV/Å, net of any in the perfect cell, on an atom, so that state might gain up to some tenths of an eV by relaxing.", "The remaining notes are on the crystal's structure and ground state.", "The crystal's relaxation began in space group P-1 with 30 atoms in the primitive cell, and ended within 0.03 Å of the higher symmetry of space group P6_3/m."]}, "run_times": {"this_property": ["Our DFT code, r²SCAN single point, 2 runs (30 atoms): 16 s (24 k-points) and 48 s (112 k-points) on 16 vCPUs (Intel Xeon).", "Our DFT code, HSE06 single point with band energies (30 atoms, 16 k-points, bands at 1 k-point): 4.0 min on 16 vCPUs (Intel Xeon).", "Our DFT code, r²SCAN single point with band energies (30 atoms, 50 k-points, bands at 4 k-points): 13 s on 16 vCPUs (Intel Xeon).", "Our DFT code, r²SCAN DFPT Γ-point phonons, permittivity and Born charges with their ground state (30 atoms, 24 k-points, 32-point k-mesh for the field's response in a reduced basis): 37 min on 16 vCPUs (Intel Xeon).", "pydefect, finite-size charge corrections, 36 runs: 2 to 3 s each on 4 vCPUs, summing to 79 s.", "Its runs, timed or not, include those on the perfect crystal, and the semilocal search for the defect's structures."]}}